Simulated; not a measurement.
{"formula": "Sr4SnRuO8", "space_group": "P4/mmm", "property": "Bader charges", "method": {"name": "r²SCAN, with Bader's analysis of the density", "program": "our DFT code", "known_error": "In our tests on over 100 crystals, our DFT code's and VASP's mean charges of an element differed by 0.01 e in the median, and by about 0.3 e at most, in perchlorates, where our DFT code's match a calculation with all the electrons."}, "notes": ["Sites are numbered by element in the order of the structure's list, and are given only where an element's atoms differ by 0.05 e or more.", "A Bader charge is not an oxidation state: in a salt it's usually smaller, and in an alloy it also counts how the atoms share the space.", "Our own script averages the atoms' charges, and gives any maximum of the density on a bond between two like atoms of a non-metal or metalloid to those atoms.", "Electrons between the atoms, as in an electride, count as an atom's unless the density has a maximum there.", "The values leave out spin–orbit coupling.", "The remaining notes are on the crystal's structure and ground state.", "Without a U, r²SCAN can turn an insulating oxide or halide with moments into a metal.", "The magnetic orders were compared without spin–orbit coupling, which is strong on Ru, and can change which is lowest.", "r²SCAN can give a metal moments that are too large, or that the real one lacks, and can choose the wrong order."], "caution": "The crystal's structure or ground state is in some doubt; see the notes after the results.", "values": {"mean_charges_e": {"Sr": 1.6, "Sn": 2.59, "Ru": 1.81, "O": -1.35}, "charges_of_unlike_sites_e": {"O1": -1.19, "O2": -1.43, "O3": -1.46, "O4": -1.32}, "mean_basin_volumes_Å3": {"Sr": 16.8, "Sn": 9.0, "Ru": 10.4, "O": 14.2}}, "structure": {"cell": {"a": 3.975, "c": 12.648}, "sites": [["Sr", "2g", 0, 0, 0.3572], ["Sr", "2h", 0.5, 0.5, 0.1493], ["Sn", "1a", 0, 0, 0], ["Ru", "1d", 0.5, 0.5, 0.5], ["O", "2e", 0, 0.5, 0.5], ["O", "2f", 0, 0.5, 0], ["O", "2g", 0, 0, 0.1649], ["O", "2h", 0.5, 0.5, 0.3399]], "relaxed_in": "r²SCAN", "starting_structure": "a calculated one, made by putting other elements into a structure from the Materials Project or the Crystallography Open Database and relaxing it with the learned potential PET-OMat"}, "ground_state": {"method": "r²SCAN", "program": "our DFT code", "energy_above_hull_meV_per_atom": 15, "magnetic_order": "ferromagnetic", "kind_of_order_is_decided_in_this_method": false}, "notes_on_the_results": {"notes": ["The remaining notes are on the crystal's structure and ground state.", "The magnetic order is undecided, since the lowest states are too close to rank with confidence."]}, "run_times": {"this_property": ["Our DFT code, r²SCAN single point with Bader charges (14 atoms, 512 k-points, spin-polarised): 32 s on 16 vCPUs (AMD EPYC)."]}}